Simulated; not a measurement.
{"series": "Quadrupole couplings: single H atoms in oxygen vacancies in amorphous InGaZnO₄", "what_changes": "its density, by the room that its melt was given", "about": "These values are gathered from the members' own records, and the series may have further members that aren't given here. A pair of members is compared in the methods that have both. The methods disagree on it if two put it in opposite orders, each by more than any stated margin, and it's otherwise too close to tell if one is within that margin. Signs are counted likewise. A percentage is null where the mean size is within the margin. Agreement between methods doesn't show that they're right.", "quantities": [{"quantity": "the mean over a film of the size of ²H's C_Q at an H on metal at charge +1, in MHz", "methods_and_checks": ["Plane-wave PAW DFT in VASP 6.6.1, with the potentials In_d, Ga_d_GW, Zn, O and H, at 450 eV, in a periodic amorphous cell of about 72 metal atoms, made self-consistent at the one k-point (¼, ¼, ¼). Each run begins with a rough one in PBEsol, which in a charged cell gives a BRMIX warning, as it starts from neutral atoms. Every run is a single point at a structure that r²SCAN relaxed in our DFT code, in a cell that a learned potential had quenched. A defect's structure is a minimum from a search about one site. It needn't be the lowest there, nor its charge the stable one. The cell has one defect for about 100 O, and a uniform background cancels any charge. Its O are matched to the perfect film's by the least movement, which also names any vacant site, and a distance from the defect is from the nearest of that site and its H. r²SCAN and LAK are meta-GGAs, and HSE06 is a screened hybrid. A quadrupole coupling, as NMR sees it, is C_Q = eQV_zz/h, where V_zz is the largest principal value in size of the electric field gradient at the nucleus, with the atoms at rest and no spin. η is that tensor's asymmetry, from 0 to 1, and near 1 the sign of C_Q means little. Q is 2.85783 for ²H, −25.58 for ¹⁷O, 772 for ¹¹⁵In, 107 for ⁷¹Ga and 122 for ⁶⁷Zn, in mb (Pyykkö, Mol. Phys. 116, 1328, 2018), the last good to 8%. The cores are frozen, so their polarisation is left out. The atoms described are any H, any hydroxyl's O, the nearest metal to any H on metal and, where electrons are trapped, the nearby metal or pair of metals whose spheres gain most s electrons in r²SCAN. Beside an H, those must also match the metals that hold the electrons in our DFT code. If that leaves no O or no metal, the most changed one is added, which is that within 4 Å whose 1s level the defect moves most, up or down. In, Ga and Zn count as bonded to O within 2.65, 2.35 and 2.5 Å, and to H within 2.45, 2.2 and 2.25, and H to O within 1.3. Against PySCF's r²SCAN with all electrons in 11 small molecules, the gradients at In, Ga and Zn were on average 10 to 12% too small with the usual potentials, and 2 to 4% with semicore ones, which free the next s and p shells. With either they were about 4% too small at O, and 3% too large at H. In four cells of amorphous InGaZnO₄, semicore potentials raised In's by 10%, Ga's by 9% and Zn's by 4%. No value here is corrected for that. In five defects' cells with the usual potentials, a cutoff of 600 eV or four k-points moved an element's in r²SCAN by under 1% on average. No larger cell was tried, and no second code has repeated a film. Against seven measured couplings of Zn, Ga and O in crystalline oxides and hydroxides, r²SCAN's median miss was 20%, which misses our bar of 15%, LAK's 20% and HSE06's 18%. r²SCAN's were 20 to 26% too small at three Ga, 43% at the one Zn, and up to 17% too large at three O. With semicore potentials, which we tried afterwards, its median miss was 18%. We found none at In or H, or in a film. Sites with no such form, which can be most of them, give no value. Two sites that lead to one form count once, and a quantity is over those that have it in all its methods. The methods share their atoms, so they can agree on a difference that is only the sample's scatter."], "members": [{"member": "5.84 g/cm³, cooled at 10 K/ps", "note": "Over 48 values, with a standard error of about 0.002. In 10, the form leaves a lasting rearrangement of the film. In 4, the form lies over another that a wider search found at its site. In 2, the form relaxes to another structure in HSE06.", "r²SCAN": 0.056, "LAK": 0.058, "HSE06": 0.058}, {"member": "5.53 g/cm³, cooled at 10 K/ps", "note": "Over 24 values, with a standard error of about 0.003. In 6, the form leaves a lasting rearrangement of the film. In 2, the form lies over another that a wider search found at its site. In 1, the form relaxes to another structure in HSE06.", "r²SCAN": 0.061, "LAK": 0.064, "HSE06": 0.063}, {"member": "5.24 g/cm³, cooled at 10 K/ps", "note": "Over 24 values, with a standard error of about 0.003. In 3, the form relaxes to another structure in HSE06. In 2, the form lies over another that a wider search found at its site. In 6, the form leaves a lasting rearrangement of the film.", "r²SCAN": 0.068, "LAK": 0.071, "HSE06": 0.07}, {"note": "Over 24 values, with a standard error of about 0.003. In 3, the form leaves a lasting rearrangement of the film. In 3, the form lies over another that a wider search found at its site.", "r²SCAN": 0.058, "LAK": 0.06, "HSE06": 0.059}], "agreement": {"margin": 0.004, "all methods": {"on_each_member's_sign": {"agree": 4, "disagree": 0}, "on_each_pair's_order": {"agree": 4, "disagree": 0, "too_close_to_tell": 2}}, "LAK against r²SCAN": {"on_each_member's_sign": {"agree": 4, "disagree": 0}, "on_each_pair's_order": {"agree": 4, "disagree": 0, "too_close_to_tell": 2}, "mean_difference": 0.0025, "mean_absolute_difference_as_percent_of_the_mean_size": 4.1, "mean_absolute_difference_in_changes_between_members_as_percent_of_their_mean_size": 10.3}, "HSE06 against r²SCAN": {"on_each_member's_sign": {"agree": 4, "disagree": 0}, "on_each_pair's_order": {"agree": 4, "disagree": 0, "too_close_to_tell": 2}, "mean_difference": 0.00175, "mean_absolute_difference_as_percent_of_the_mean_size": 2.9, "mean_absolute_difference_in_changes_between_members_as_percent_of_their_mean_size": 7.7}}}, {"quantity": "the mean over a film of the size of ²H's C_Q at an H on metal at charge −1 (with two electrons trapped on metals), in MHz", "methods_and_checks": ["Plane-wave PAW DFT in VASP 6.6.1, with the potentials In_d, Ga_d_GW, Zn, O and H, at 450 eV, in a periodic amorphous cell of about 72 metal atoms, made self-consistent at the one k-point (¼, ¼, ¼). Each run begins with a rough one in PBEsol, which in a charged cell gives a BRMIX warning, as it starts from neutral atoms. Every run is a single point at a structure that r²SCAN relaxed in our DFT code, in a cell that a learned potential had quenched. A defect's structure is a minimum from a search about one site. It needn't be the lowest there, nor its charge the stable one. The cell has one defect for about 100 O, and a uniform background cancels any charge. Its O are matched to the perfect film's by the least movement, which also names any vacant site, and a distance from the defect is from the nearest of that site and its H. r²SCAN and LAK are meta-GGAs, and HSE06 is a screened hybrid. A quadrupole coupling, as NMR sees it, is C_Q = eQV_zz/h, where V_zz is the largest principal value in size of the electric field gradient at the nucleus, with the atoms at rest and no spin. η is that tensor's asymmetry, from 0 to 1, and near 1 the sign of C_Q means little. Q is 2.85783 for ²H, −25.58 for ¹⁷O, 772 for ¹¹⁵In, 107 for ⁷¹Ga and 122 for ⁶⁷Zn, in mb (Pyykkö, Mol. Phys. 116, 1328, 2018), the last good to 8%. The cores are frozen, so their polarisation is left out. The atoms described are any H, any hydroxyl's O, the nearest metal to any H on metal and, where electrons are trapped, the nearby metal or pair of metals whose spheres gain most s electrons in r²SCAN. Beside an H, those must also match the metals that hold the electrons in our DFT code. If that leaves no O or no metal, the most changed one is added, which is that within 4 Å whose 1s level the defect moves most, up or down. In, Ga and Zn count as bonded to O within 2.65, 2.35 and 2.5 Å, and to H within 2.45, 2.2 and 2.25, and H to O within 1.3. Against PySCF's r²SCAN with all electrons in 11 small molecules, the gradients at In, Ga and Zn were on average 10 to 12% too small with the usual potentials, and 2 to 4% with semicore ones, which free the next s and p shells. With either they were about 4% too small at O, and 3% too large at H. In four cells of amorphous InGaZnO₄, semicore potentials raised In's by 10%, Ga's by 9% and Zn's by 4%. No value here is corrected for that. In five defects' cells with the usual potentials, a cutoff of 600 eV or four k-points moved an element's in r²SCAN by under 1% on average. No larger cell was tried, and no second code has repeated a film. Against seven measured couplings of Zn, Ga and O in crystalline oxides and hydroxides, r²SCAN's median miss was 20%, which misses our bar of 15%, LAK's 20% and HSE06's 18%. r²SCAN's were 20 to 26% too small at three Ga, 43% at the one Zn, and up to 17% too large at three O. With semicore potentials, which we tried afterwards, its median miss was 18%. We found none at In or H, or in a film. Sites with no such form, which can be most of them, give no value. Two sites that lead to one form count once, and a quantity is over those that have it in all its methods. The methods share their atoms, so they can agree on a difference that is only the sample's scatter."], "members": [{"member": "5.84 g/cm³, cooled at 10 K/ps", "note": "Over 66 values, with a standard error of about 0.002. In 13, the form leaves a lasting rearrangement of the film. In 44, the form lies over another that a wider search found at its site. In 66, the form is of a sort that in HSE06 is almost never as stable as charge +1, except in Ga-rich films with no In. In 36, the form is shallow in r²SCAN, and may ionise in a larger cell. In 2, the form relaxes to another structure in HSE06.", "r²SCAN": 0.066, "LAK": 0.068, "HSE06": 0.067}, {"member": "5.53 g/cm³, cooled at 10 K/ps", "note": "Over 29 values, with a standard error of about 0.003. In 11, the form lies over another that a wider search found at its site. In 29, the form is of a sort that in HSE06 is almost never as stable as charge +1, except in Ga-rich films with no In. In 10, the form leaves a lasting rearrangement of the film. In 11, the form is shallow in r²SCAN, and may ionise in a larger cell. In 2, the form relaxes to another structure in HSE06.", "r²SCAN": 0.063, "LAK": 0.066, "HSE06": 0.065}, {"member": "5.24 g/cm³, cooled at 10 K/ps", "note": "Over 30 values, with a standard error of about 0.003. In 12, the form is shallow in r²SCAN, and may ionise in a larger cell. In 30, the form is of a sort that in HSE06 is almost never as stable as charge +1, except in Ga-rich films with no In. In 13, the form lies over another that a wider search found at its site. In 3, the form leaves a lasting rearrangement of the film.", "r²SCAN": 0.067, "LAK": 0.069, "HSE06": 0.068}, {"note": "Over 26 values, with a standard error of about 0.003. In 14, the form is shallow in r²SCAN, and may ionise in a larger cell. In 7, the form lies over another that a wider search found at its site. In 26, the form is of a sort that in HSE06 is almost never as stable as charge +1, except in Ga-rich films with no In. In 1, the form relaxes to another structure in HSE06. In 2, the form leaves a lasting rearrangement of the film.", "r²SCAN": 0.07, "LAK": 0.073, "HSE06": 0.071}], "agreement": {"margin": 0.005, "all methods": {"on_each_member's_sign": {"agree": 4, "disagree": 0}, "on_each_pair's_order": {"agree": 1, "disagree": 0, "too_close_to_tell": 5}}, "LAK against r²SCAN": {"on_each_member's_sign": {"agree": 4, "disagree": 0}, "on_each_pair's_order": {"agree": 1, "disagree": 0, "too_close_to_tell": 5}, "mean_difference": 0.0025, "mean_absolute_difference_as_percent_of_the_mean_size": 3.8, "mean_absolute_difference_in_changes_between_members_as_percent_of_their_mean_size": null}, "HSE06 against r²SCAN": {"on_each_member's_sign": {"agree": 4, "disagree": 0}, "on_each_pair's_order": {"agree": 1, "disagree": 0, "too_close_to_tell": 5}, "mean_difference": 0.00125, "mean_absolute_difference_as_percent_of_the_mean_size": 1.9, "mean_absolute_difference_in_changes_between_members_as_percent_of_their_mean_size": null}}}, {"quantity": "the mean over a film of the size of ¹¹⁵In's C_Q at a metal with a share of the trapped electrons at charge −1 (with two electrons trapped on metals), in MHz", "methods_and_checks": ["Plane-wave PAW DFT in VASP 6.6.1, with the potentials In_d, Ga_d_GW, Zn, O and H, at 450 eV, in a periodic amorphous cell of about 72 metal atoms, made self-consistent at the one k-point (¼, ¼, ¼). Each run begins with a rough one in PBEsol, which in a charged cell gives a BRMIX warning, as it starts from neutral atoms. Every run is a single point at a structure that r²SCAN relaxed in our DFT code, in a cell that a learned potential had quenched. A defect's structure is a minimum from a search about one site. It needn't be the lowest there, nor its charge the stable one. The cell has one defect for about 100 O, and a uniform background cancels any charge. Its O are matched to the perfect film's by the least movement, which also names any vacant site, and a distance from the defect is from the nearest of that site and its H. r²SCAN and LAK are meta-GGAs, and HSE06 is a screened hybrid. A quadrupole coupling, as NMR sees it, is C_Q = eQV_zz/h, where V_zz is the largest principal value in size of the electric field gradient at the nucleus, with the atoms at rest and no spin. η is that tensor's asymmetry, from 0 to 1, and near 1 the sign of C_Q means little. Q is 2.85783 for ²H, −25.58 for ¹⁷O, 772 for ¹¹⁵In, 107 for ⁷¹Ga and 122 for ⁶⁷Zn, in mb (Pyykkö, Mol. Phys. 116, 1328, 2018), the last good to 8%. The cores are frozen, so their polarisation is left out. The atoms described are any H, any hydroxyl's O, the nearest metal to any H on metal and, where electrons are trapped, the nearby metal or pair of metals whose spheres gain most s electrons in r²SCAN. Beside an H, those must also match the metals that hold the electrons in our DFT code. If that leaves no O or no metal, the most changed one is added, which is that within 4 Å whose 1s level the defect moves most, up or down. In, Ga and Zn count as bonded to O within 2.65, 2.35 and 2.5 Å, and to H within 2.45, 2.2 and 2.25, and H to O within 1.3. Against PySCF's r²SCAN with all electrons in 11 small molecules, the gradients at In, Ga and Zn were on average 10 to 12% too small with the usual potentials, and 2 to 4% with semicore ones, which free the next s and p shells. With either they were about 4% too small at O, and 3% too large at H. In four cells of amorphous InGaZnO₄, semicore potentials raised In's by 10%, Ga's by 9% and Zn's by 4%. No value here is corrected for that. In five defects' cells with the usual potentials, a cutoff of 600 eV or four k-points moved an element's in r²SCAN by under 1% on average. No larger cell was tried, and no second code has repeated a film. Against seven measured couplings of Zn, Ga and O in crystalline oxides and hydroxides, r²SCAN's median miss was 20%, which misses our bar of 15%, LAK's 20% and HSE06's 18%. r²SCAN's were 20 to 26% too small at three Ga, 43% at the one Zn, and up to 17% too large at three O. With semicore potentials, which we tried afterwards, its median miss was 18%. We found none at In or H, or in a film. Sites with no such form, which can be most of them, give no value. Two sites that lead to one form count once, and a quantity is over those that have it in all its methods. The methods share their atoms, so they can agree on a difference that is only the sample's scatter."], "members": [{"member": "5.84 g/cm³, cooled at 10 K/ps", "note": "Over 50 values, with a standard error of about 15. In 31, the form is shallow in r²SCAN, and may ionise in a larger cell. In 50, the form is of a sort that in HSE06 is almost never as stable as charge +1, except in Ga-rich films with no In. In 30, the form lies over another that a wider search found at its site. In 9, the form leaves a lasting rearrangement of the film. In 3, the form relaxes to another structure in HSE06.", "r²SCAN": 275.0, "LAK": 284.0, "HSE06": 293.0}, {"member": "5.53 g/cm³, cooled at 10 K/ps", "note": "Over 32 values, with a standard error of about 20. In 12, the form lies over another that a wider search found at its site. In 32, the form is of a sort that in HSE06 is almost never as stable as charge +1, except in Ga-rich films with no In. In 10, the form leaves a lasting rearrangement of the film. In 11, the form is shallow in r²SCAN, and may ionise in a larger cell. In 3, the form relaxes to another structure in HSE06.", "r²SCAN": 320.0, "LAK": 328.0, "HSE06": 339.0}, {"member": "5.24 g/cm³, cooled at 10 K/ps", "note": "Over 28 values, with a standard error of about 18. In 13, the form is shallow in r²SCAN, and may ionise in a larger cell. In 28, the form is of a sort that in HSE06 is almost never as stable as charge +1, except in Ga-rich films with no In. In 12, the form lies over another that a wider search found at its site. In 3, the form leaves a lasting rearrangement of the film.", "r²SCAN": 294.0, "LAK": 299.0, "HSE06": 314.0}, {"note": "Over 30 values, with a standard error of about 17. In 17, the form is shallow in r²SCAN, and may ionise in a larger cell. In 6, the form lies over another that a wider search found at its site. In 30, the form is of a sort that in HSE06 is almost never as stable as charge +1, except in Ga-rich films with no In. In 1, the form relaxes to another structure in HSE06. In 2, the form leaves a lasting rearrangement of the film.", "r²SCAN": 281.0, "LAK": 280.0, "HSE06": 296.0}], "agreement": {"margin": 29.0, "all methods": {"on_each_member's_sign": {"agree": 4, "disagree": 0}, "on_each_pair's_order": {"agree": 2, "disagree": 0, "too_close_to_tell": 4}}, "LAK against r²SCAN": {"on_each_member's_sign": {"agree": 4, "disagree": 0}, "on_each_pair's_order": {"agree": 2, "disagree": 0, "too_close_to_tell": 4}, "mean_difference": 5.25, "mean_absolute_difference_as_percent_of_the_mean_size": 2.0, "mean_absolute_difference_in_changes_between_members_as_percent_of_their_mean_size": null}, "HSE06 against r²SCAN": {"on_each_member's_sign": {"agree": 4, "disagree": 0}, "on_each_pair's_order": {"agree": 2, "disagree": 0, "too_close_to_tell": 4}, "mean_difference": 18.0, "mean_absolute_difference_as_percent_of_the_mean_size": 6.2, "mean_absolute_difference_in_changes_between_members_as_percent_of_their_mean_size": null}}}, {"quantity": "the mean over a film of the size of ¹¹⁵In's C_Q at the nearest metal to an H on metal at charge +1, in MHz", "methods_and_checks": ["Plane-wave PAW DFT in VASP 6.6.1, with the potentials In_d, Ga_d_GW, Zn, O and H, at 450 eV, in a periodic amorphous cell of about 72 metal atoms, made self-consistent at the one k-point (¼, ¼, ¼). Each run begins with a rough one in PBEsol, which in a charged cell gives a BRMIX warning, as it starts from neutral atoms. Every run is a single point at a structure that r²SCAN relaxed in our DFT code, in a cell that a learned potential had quenched. A defect's structure is a minimum from a search about one site. It needn't be the lowest there, nor its charge the stable one. The cell has one defect for about 100 O, and a uniform background cancels any charge. Its O are matched to the perfect film's by the least movement, which also names any vacant site, and a distance from the defect is from the nearest of that site and its H. r²SCAN and LAK are meta-GGAs, and HSE06 is a screened hybrid. A quadrupole coupling, as NMR sees it, is C_Q = eQV_zz/h, where V_zz is the largest principal value in size of the electric field gradient at the nucleus, with the atoms at rest and no spin. η is that tensor's asymmetry, from 0 to 1, and near 1 the sign of C_Q means little. Q is 2.85783 for ²H, −25.58 for ¹⁷O, 772 for ¹¹⁵In, 107 for ⁷¹Ga and 122 for ⁶⁷Zn, in mb (Pyykkö, Mol. Phys. 116, 1328, 2018), the last good to 8%. The cores are frozen, so their polarisation is left out. The atoms described are any H, any hydroxyl's O, the nearest metal to any H on metal and, where electrons are trapped, the nearby metal or pair of metals whose spheres gain most s electrons in r²SCAN. Beside an H, those must also match the metals that hold the electrons in our DFT code. If that leaves no O or no metal, the most changed one is added, which is that within 4 Å whose 1s level the defect moves most, up or down. In, Ga and Zn count as bonded to O within 2.65, 2.35 and 2.5 Å, and to H within 2.45, 2.2 and 2.25, and H to O within 1.3. Against PySCF's r²SCAN with all electrons in 11 small molecules, the gradients at In, Ga and Zn were on average 10 to 12% too small with the usual potentials, and 2 to 4% with semicore ones, which free the next s and p shells. With either they were about 4% too small at O, and 3% too large at H. In four cells of amorphous InGaZnO₄, semicore potentials raised In's by 10%, Ga's by 9% and Zn's by 4%. No value here is corrected for that. In five defects' cells with the usual potentials, a cutoff of 600 eV or four k-points moved an element's in r²SCAN by under 1% on average. No larger cell was tried, and no second code has repeated a film. Against seven measured couplings of Zn, Ga and O in crystalline oxides and hydroxides, r²SCAN's median miss was 20%, which misses our bar of 15%, LAK's 20% and HSE06's 18%. r²SCAN's were 20 to 26% too small at three Ga, 43% at the one Zn, and up to 17% too large at three O. With semicore potentials, which we tried afterwards, its median miss was 18%. We found none at In or H, or in a film. Sites with no such form, which can be most of them, give no value. Two sites that lead to one form count once, and a quantity is over those that have it in all its methods. The methods share their atoms, so they can agree on a difference that is only the sample's scatter."], "members": [{"member": "5.84 g/cm³, cooled at 10 K/ps", "note": "Over 9 values, with a standard error of about 32. In 2, the form leaves a lasting rearrangement of the film. In 1, the form relaxes to another structure in HSE06.", "r²SCAN": 257.0, "LAK": 254.0, "HSE06": 268.0}, {"member": "5.53 g/cm³, cooled at 10 K/ps", "note": "Over 6 values, with a standard error of about 22. In 1, the form leaves a lasting rearrangement of the film. In 1, the form lies over another that a wider search found at its site. In 1, the form relaxes to another structure in HSE06.", "r²SCAN": 243.0, "LAK": 240.0, "HSE06": 256.0}, {"member": "5.24 g/cm³, cooled at 10 K/ps", "note": "Over 4 values, with a standard error of about 25. In 1, the form lies over another that a wider search found at its site. In 1, the form leaves a lasting rearrangement of the film.", "r²SCAN": 252.0, "LAK": 249.0, "HSE06": 265.0}, {"note": "Over 7 values, with a standard error of about 28. In 1, the form leaves a lasting rearrangement of the film. In 1, the form lies over another that a wider search found at its site."}]}, {"quantity": "the mean over a film of the size of ¹¹⁵In's C_Q at the nearest metal to an H on metal at charge −1 (with two electrons trapped on metals), in MHz", "methods_and_checks": ["Plane-wave PAW DFT in VASP 6.6.1, with the potentials In_d, Ga_d_GW, Zn, O and H, at 450 eV, in a periodic amorphous cell of about 72 metal atoms, made self-consistent at the one k-point (¼, ¼, ¼). Each run begins with a rough one in PBEsol, which in a charged cell gives a BRMIX warning, as it starts from neutral atoms. Every run is a single point at a structure that r²SCAN relaxed in our DFT code, in a cell that a learned potential had quenched. A defect's structure is a minimum from a search about one site. It needn't be the lowest there, nor its charge the stable one. The cell has one defect for about 100 O, and a uniform background cancels any charge. Its O are matched to the perfect film's by the least movement, which also names any vacant site, and a distance from the defect is from the nearest of that site and its H. r²SCAN and LAK are meta-GGAs, and HSE06 is a screened hybrid. A quadrupole coupling, as NMR sees it, is C_Q = eQV_zz/h, where V_zz is the largest principal value in size of the electric field gradient at the nucleus, with the atoms at rest and no spin. η is that tensor's asymmetry, from 0 to 1, and near 1 the sign of C_Q means little. Q is 2.85783 for ²H, −25.58 for ¹⁷O, 772 for ¹¹⁵In, 107 for ⁷¹Ga and 122 for ⁶⁷Zn, in mb (Pyykkö, Mol. Phys. 116, 1328, 2018), the last good to 8%. The cores are frozen, so their polarisation is left out. The atoms described are any H, any hydroxyl's O, the nearest metal to any H on metal and, where electrons are trapped, the nearby metal or pair of metals whose spheres gain most s electrons in r²SCAN. Beside an H, those must also match the metals that hold the electrons in our DFT code. If that leaves no O or no metal, the most changed one is added, which is that within 4 Å whose 1s level the defect moves most, up or down. In, Ga and Zn count as bonded to O within 2.65, 2.35 and 2.5 Å, and to H within 2.45, 2.2 and 2.25, and H to O within 1.3. Against PySCF's r²SCAN with all electrons in 11 small molecules, the gradients at In, Ga and Zn were on average 10 to 12% too small with the usual potentials, and 2 to 4% with semicore ones, which free the next s and p shells. With either they were about 4% too small at O, and 3% too large at H. In four cells of amorphous InGaZnO₄, semicore potentials raised In's by 10%, Ga's by 9% and Zn's by 4%. No value here is corrected for that. In five defects' cells with the usual potentials, a cutoff of 600 eV or four k-points moved an element's in r²SCAN by under 1% on average. No larger cell was tried, and no second code has repeated a film. Against seven measured couplings of Zn, Ga and O in crystalline oxides and hydroxides, r²SCAN's median miss was 20%, which misses our bar of 15%, LAK's 20% and HSE06's 18%. r²SCAN's were 20 to 26% too small at three Ga, 43% at the one Zn, and up to 17% too large at three O. With semicore potentials, which we tried afterwards, its median miss was 18%. We found none at In or H, or in a film. Sites with no such form, which can be most of them, give no value. Two sites that lead to one form count once, and a quantity is over those that have it in all its methods. The methods share their atoms, so they can agree on a difference that is only the sample's scatter."], "members": [{"member": "5.84 g/cm³, cooled at 10 K/ps", "note": "Over 16 values, with a standard error of about 23. In 9, the form is shallow in r²SCAN, and may ionise in a larger cell. In 13, the form lies over another that a wider search found at its site. In 16, the form is of a sort that in HSE06 is almost never as stable as charge +1, except in Ga-rich films with no In. In 2, the form leaves a lasting rearrangement of the film.", "r²SCAN": 295.0, "LAK": 292.0, "HSE06": 308.0}, {"member": "5.53 g/cm³, cooled at 10 K/ps", "note": "Over 4 values, with a standard error of about 91. In 4, the form is of a sort that in HSE06 is almost never as stable as charge +1, except in Ga-rich films with no In. In 2, the form is shallow in r²SCAN, and may ionise in a larger cell. In 3, the form lies over another that a wider search found at its site. In 1, the form relaxes to another structure in HSE06.", "r²SCAN": 323.0, "LAK": 319.0, "HSE06": 339.0}, {"note": "Over 4 values, with a standard error of about 79. In 4, the form is of a sort that in HSE06 is almost never as stable as charge +1, except in Ga-rich films with no In. In 1, the form relaxes to another structure in HSE06. In 2, the form is shallow in r²SCAN, and may ionise in a larger cell. In 1, the form lies over another that a wider search found at its site.", "r²SCAN": 240.0, "LAK": 237.0, "HSE06": 251.0}], "agreement": {"margin": 129.0, "all methods": {"on_each_member's_sign": {"agree": 3, "disagree": 0}, "on_each_pair's_order": {"agree": 0, "disagree": 0, "too_close_to_tell": 3}}, "LAK against r²SCAN": {"on_each_member's_sign": {"agree": 3, "disagree": 0}, "on_each_pair's_order": {"agree": 0, "disagree": 0, "too_close_to_tell": 3}, "mean_difference": -3.33, "mean_absolute_difference_as_percent_of_the_mean_size": 1.2, "mean_absolute_difference_in_changes_between_members_as_percent_of_their_mean_size": null}, "HSE06 against r²SCAN": {"on_each_member's_sign": {"agree": 3, "disagree": 0}, "on_each_pair's_order": {"agree": 0, "disagree": 0, "too_close_to_tell": 3}, "mean_difference": 13.3, "mean_absolute_difference_as_percent_of_the_mean_size": 4.7, "mean_absolute_difference_in_changes_between_members_as_percent_of_their_mean_size": null}}}, {"quantity": "the mean over a film of the size of ¹⁷O's C_Q at the most changed O within 4 Å at charge +1, in MHz", "methods_and_checks": ["Plane-wave PAW DFT in VASP 6.6.1, with the potentials In_d, Ga_d_GW, Zn, O and H, at 450 eV, in a periodic amorphous cell of about 72 metal atoms, made self-consistent at the one k-point (¼, ¼, ¼). Each run begins with a rough one in PBEsol, which in a charged cell gives a BRMIX warning, as it starts from neutral atoms. Every run is a single point at a structure that r²SCAN relaxed in our DFT code, in a cell that a learned potential had quenched. A defect's structure is a minimum from a search about one site. It needn't be the lowest there, nor its charge the stable one. The cell has one defect for about 100 O, and a uniform background cancels any charge. Its O are matched to the perfect film's by the least movement, which also names any vacant site, and a distance from the defect is from the nearest of that site and its H. r²SCAN and LAK are meta-GGAs, and HSE06 is a screened hybrid. A quadrupole coupling, as NMR sees it, is C_Q = eQV_zz/h, where V_zz is the largest principal value in size of the electric field gradient at the nucleus, with the atoms at rest and no spin. η is that tensor's asymmetry, from 0 to 1, and near 1 the sign of C_Q means little. Q is 2.85783 for ²H, −25.58 for ¹⁷O, 772 for ¹¹⁵In, 107 for ⁷¹Ga and 122 for ⁶⁷Zn, in mb (Pyykkö, Mol. Phys. 116, 1328, 2018), the last good to 8%. The cores are frozen, so their polarisation is left out. The atoms described are any H, any hydroxyl's O, the nearest metal to any H on metal and, where electrons are trapped, the nearby metal or pair of metals whose spheres gain most s electrons in r²SCAN. Beside an H, those must also match the metals that hold the electrons in our DFT code. If that leaves no O or no metal, the most changed one is added, which is that within 4 Å whose 1s level the defect moves most, up or down. In, Ga and Zn count as bonded to O within 2.65, 2.35 and 2.5 Å, and to H within 2.45, 2.2 and 2.25, and H to O within 1.3. Against PySCF's r²SCAN with all electrons in 11 small molecules, the gradients at In, Ga and Zn were on average 10 to 12% too small with the usual potentials, and 2 to 4% with semicore ones, which free the next s and p shells. With either they were about 4% too small at O, and 3% too large at H. In four cells of amorphous InGaZnO₄, semicore potentials raised In's by 10%, Ga's by 9% and Zn's by 4%. No value here is corrected for that. In five defects' cells with the usual potentials, a cutoff of 600 eV or four k-points moved an element's in r²SCAN by under 1% on average. No larger cell was tried, and no second code has repeated a film. Against seven measured couplings of Zn, Ga and O in crystalline oxides and hydroxides, r²SCAN's median miss was 20%, which misses our bar of 15%, LAK's 20% and HSE06's 18%. r²SCAN's were 20 to 26% too small at three Ga, 43% at the one Zn, and up to 17% too large at three O. With semicore potentials, which we tried afterwards, its median miss was 18%. We found none at In or H, or in a film. Sites with no such form, which can be most of them, give no value. Two sites that lead to one form count once, and a quantity is over those that have it in all its methods. The methods share their atoms, so they can agree on a difference that is only the sample's scatter."], "members": [{"member": "5.84 g/cm³, cooled at 10 K/ps", "note": "Over 48 values, with a standard error of about 0.22. In 10, the form leaves a lasting rearrangement of the film. In 4, the form lies over another that a wider search found at its site. In 2, the form relaxes to another structure in HSE06.", "r²SCAN": 3.58, "LAK": 3.36, "HSE06": 3.72}, {"member": "5.53 g/cm³, cooled at 10 K/ps", "note": "Over 24 values, with a standard error of about 0.27. In 6, the form leaves a lasting rearrangement of the film. In 2, the form lies over another that a wider search found at its site. In 1, the form relaxes to another structure in HSE06.", "r²SCAN": 3.86, "LAK": 3.61, "HSE06": 4.02}, {"member": "5.24 g/cm³, cooled at 10 K/ps", "note": "Over 24 values, with a standard error of about 0.25. In 3, the form relaxes to another structure in HSE06. In 2, the form lies over another that a wider search found at its site. In 6, the form leaves a lasting rearrangement of the film.", "r²SCAN": 4.3, "LAK": 4.02, "HSE06": 4.45}, {"note": "Over 24 values, with a standard error of about 0.29. In 3, the form leaves a lasting rearrangement of the film. In 3, the form lies over another that a wider search found at its site.", "r²SCAN": 4.05, "LAK": 3.73, "HSE06": 4.23}], "agreement": {"margin": 0.41, "all methods": {"on_each_member's_sign": {"agree": 4, "disagree": 0}, "on_each_pair's_order": {"agree": 1, "disagree": 0, "too_close_to_tell": 5}}, "LAK against r²SCAN": {"on_each_member's_sign": {"agree": 4, "disagree": 0}, "on_each_pair's_order": {"agree": 1, "disagree": 0, "too_close_to_tell": 5}, "mean_difference": -0.268, "mean_absolute_difference_as_percent_of_the_mean_size": 6.8, "mean_absolute_difference_in_changes_between_members_as_percent_of_their_mean_size": null}, "HSE06 against r²SCAN": {"on_each_member's_sign": {"agree": 4, "disagree": 0}, "on_each_pair's_order": {"agree": 3, "disagree": 0, "too_close_to_tell": 3}, "mean_difference": 0.158, "mean_absolute_difference_as_percent_of_the_mean_size": 4.0, "mean_absolute_difference_in_changes_between_members_as_percent_of_their_mean_size": null}}}, {"quantity": "the mean over a film of the size of ¹⁷O's C_Q at the most changed O within 4 Å at charge −1 (with two electrons trapped on metals), in MHz", "methods_and_checks": ["Plane-wave PAW DFT in VASP 6.6.1, with the potentials In_d, Ga_d_GW, Zn, O and H, at 450 eV, in a periodic amorphous cell of about 72 metal atoms, made self-consistent at the one k-point (¼, ¼, ¼). Each run begins with a rough one in PBEsol, which in a charged cell gives a BRMIX warning, as it starts from neutral atoms. Every run is a single point at a structure that r²SCAN relaxed in our DFT code, in a cell that a learned potential had quenched. A defect's structure is a minimum from a search about one site. It needn't be the lowest there, nor its charge the stable one. The cell has one defect for about 100 O, and a uniform background cancels any charge. Its O are matched to the perfect film's by the least movement, which also names any vacant site, and a distance from the defect is from the nearest of that site and its H. r²SCAN and LAK are meta-GGAs, and HSE06 is a screened hybrid. A quadrupole coupling, as NMR sees it, is C_Q = eQV_zz/h, where V_zz is the largest principal value in size of the electric field gradient at the nucleus, with the atoms at rest and no spin. η is that tensor's asymmetry, from 0 to 1, and near 1 the sign of C_Q means little. Q is 2.85783 for ²H, −25.58 for ¹⁷O, 772 for ¹¹⁵In, 107 for ⁷¹Ga and 122 for ⁶⁷Zn, in mb (Pyykkö, Mol. Phys. 116, 1328, 2018), the last good to 8%. The cores are frozen, so their polarisation is left out. The atoms described are any H, any hydroxyl's O, the nearest metal to any H on metal and, where electrons are trapped, the nearby metal or pair of metals whose spheres gain most s electrons in r²SCAN. Beside an H, those must also match the metals that hold the electrons in our DFT code. If that leaves no O or no metal, the most changed one is added, which is that within 4 Å whose 1s level the defect moves most, up or down. In, Ga and Zn count as bonded to O within 2.65, 2.35 and 2.5 Å, and to H within 2.45, 2.2 and 2.25, and H to O within 1.3. Against PySCF's r²SCAN with all electrons in 11 small molecules, the gradients at In, Ga and Zn were on average 10 to 12% too small with the usual potentials, and 2 to 4% with semicore ones, which free the next s and p shells. With either they were about 4% too small at O, and 3% too large at H. In four cells of amorphous InGaZnO₄, semicore potentials raised In's by 10%, Ga's by 9% and Zn's by 4%. No value here is corrected for that. In five defects' cells with the usual potentials, a cutoff of 600 eV or four k-points moved an element's in r²SCAN by under 1% on average. No larger cell was tried, and no second code has repeated a film. Against seven measured couplings of Zn, Ga and O in crystalline oxides and hydroxides, r²SCAN's median miss was 20%, which misses our bar of 15%, LAK's 20% and HSE06's 18%. r²SCAN's were 20 to 26% too small at three Ga, 43% at the one Zn, and up to 17% too large at three O. With semicore potentials, which we tried afterwards, its median miss was 18%. We found none at In or H, or in a film. Sites with no such form, which can be most of them, give no value. Two sites that lead to one form count once, and a quantity is over those that have it in all its methods. The methods share their atoms, so they can agree on a difference that is only the sample's scatter."], "members": [{"member": "5.84 g/cm³, cooled at 10 K/ps", "note": "Over 66 values, with a standard error of about 0.15. In 13, the form leaves a lasting rearrangement of the film. In 44, the form lies over another that a wider search found at its site. In 66, the form is of a sort that in HSE06 is almost never as stable as charge +1, except in Ga-rich films with no In. In 36, the form is shallow in r²SCAN, and may ionise in a larger cell. In 2, the form relaxes to another structure in HSE06.", "r²SCAN": 3.83, "LAK": 3.6, "HSE06": 4.0}, {"member": "5.53 g/cm³, cooled at 10 K/ps", "note": "Over 29 values, with a standard error of about 0.26. In 11, the form lies over another that a wider search found at its site. In 29, the form is of a sort that in HSE06 is almost never as stable as charge +1, except in Ga-rich films with no In. In 10, the form leaves a lasting rearrangement of the film. In 11, the form is shallow in r²SCAN, and may ionise in a larger cell. In 2, the form relaxes to another structure in HSE06.", "r²SCAN": 4.01, "LAK": 3.75, "HSE06": 4.19}, {"member": "5.24 g/cm³, cooled at 10 K/ps", "note": "Over 30 values, with a standard error of about 0.23. In 12, the form is shallow in r²SCAN, and may ionise in a larger cell. In 30, the form is of a sort that in HSE06 is almost never as stable as charge +1, except in Ga-rich films with no In. In 13, the form lies over another that a wider search found at its site. In 3, the form leaves a lasting rearrangement of the film.", "r²SCAN": 3.82, "LAK": 3.55, "HSE06": 3.98}, {"note": "Over 26 values, with a standard error of about 0.27. In 14, the form is shallow in r²SCAN, and may ionise in a larger cell. In 7, the form lies over another that a wider search found at its site. In 26, the form is of a sort that in HSE06 is almost never as stable as charge +1, except in Ga-rich films with no In. In 1, the form relaxes to another structure in HSE06. In 2, the form leaves a lasting rearrangement of the film."}]}, {"quantity": "the mean over a film of the size of ⁶⁷Zn's C_Q at a metal with a share of the trapped electrons at charge −1 (with two electrons trapped on metals), in MHz", "methods_and_checks": ["Plane-wave PAW DFT in VASP 6.6.1, with the potentials In_d, Ga_d_GW, Zn, O and H, at 450 eV, in a periodic amorphous cell of about 72 metal atoms, made self-consistent at the one k-point (¼, ¼, ¼). Each run begins with a rough one in PBEsol, which in a charged cell gives a BRMIX warning, as it starts from neutral atoms. Every run is a single point at a structure that r²SCAN relaxed in our DFT code, in a cell that a learned potential had quenched. A defect's structure is a minimum from a search about one site. It needn't be the lowest there, nor its charge the stable one. The cell has one defect for about 100 O, and a uniform background cancels any charge. Its O are matched to the perfect film's by the least movement, which also names any vacant site, and a distance from the defect is from the nearest of that site and its H. r²SCAN and LAK are meta-GGAs, and HSE06 is a screened hybrid. A quadrupole coupling, as NMR sees it, is C_Q = eQV_zz/h, where V_zz is the largest principal value in size of the electric field gradient at the nucleus, with the atoms at rest and no spin. η is that tensor's asymmetry, from 0 to 1, and near 1 the sign of C_Q means little. Q is 2.85783 for ²H, −25.58 for ¹⁷O, 772 for ¹¹⁵In, 107 for ⁷¹Ga and 122 for ⁶⁷Zn, in mb (Pyykkö, Mol. Phys. 116, 1328, 2018), the last good to 8%. The cores are frozen, so their polarisation is left out. The atoms described are any H, any hydroxyl's O, the nearest metal to any H on metal and, where electrons are trapped, the nearby metal or pair of metals whose spheres gain most s electrons in r²SCAN. Beside an H, those must also match the metals that hold the electrons in our DFT code. If that leaves no O or no metal, the most changed one is added, which is that within 4 Å whose 1s level the defect moves most, up or down. In, Ga and Zn count as bonded to O within 2.65, 2.35 and 2.5 Å, and to H within 2.45, 2.2 and 2.25, and H to O within 1.3. Against PySCF's r²SCAN with all electrons in 11 small molecules, the gradients at In, Ga and Zn were on average 10 to 12% too small with the usual potentials, and 2 to 4% with semicore ones, which free the next s and p shells. With either they were about 4% too small at O, and 3% too large at H. In four cells of amorphous InGaZnO₄, semicore potentials raised In's by 10%, Ga's by 9% and Zn's by 4%. No value here is corrected for that. In five defects' cells with the usual potentials, a cutoff of 600 eV or four k-points moved an element's in r²SCAN by under 1% on average. No larger cell was tried, and no second code has repeated a film. Against seven measured couplings of Zn, Ga and O in crystalline oxides and hydroxides, r²SCAN's median miss was 20%, which misses our bar of 15%, LAK's 20% and HSE06's 18%. r²SCAN's were 20 to 26% too small at three Ga, 43% at the one Zn, and up to 17% too large at three O. With semicore potentials, which we tried afterwards, its median miss was 18%. We found none at In or H, or in a film. Sites with no such form, which can be most of them, give no value. Two sites that lead to one form count once, and a quantity is over those that have it in all its methods. The methods share their atoms, so they can agree on a difference that is only the sample's scatter."], "members": [{"member": "5.84 g/cm³, cooled at 10 K/ps", "note": "Over 27 values, with a standard error of about 1.9. In 7, the form leaves a lasting rearrangement of the film. In 17, the form lies over another that a wider search found at its site. In 27, the form is of a sort that in HSE06 is almost never as stable as charge +1, except in Ga-rich films with no In. In 13, the form is shallow in r²SCAN, and may ionise in a larger cell.", "r²SCAN": 21.5, "LAK": 22.1, "HSE06": 22.3}, {"member": "5.53 g/cm³, cooled at 10 K/ps", "note": "Over 12 values, with a standard error of about 2.9. In 7, the form lies over another that a wider search found at its site. In 12, the form is of a sort that in HSE06 is almost never as stable as charge +1, except in Ga-rich films with no In. In 5, the form leaves a lasting rearrangement of the film. In 6, the form is shallow in r²SCAN, and may ionise in a larger cell. In 1, the form relaxes to another structure in HSE06.", "r²SCAN": 32.3, "LAK": 33.0, "HSE06": 33.3}, {"member": "5.24 g/cm³, cooled at 10 K/ps", "note": "Over 11 values, with a standard error of about 3.4. In 5, the form lies over another that a wider search found at its site. In 11, the form is of a sort that in HSE06 is almost never as stable as charge +1, except in Ga-rich films with no In. In 2, the form is shallow in r²SCAN, and may ionise in a larger cell.", "r²SCAN": 21.1, "LAK": 21.6, "HSE06": 22.0}, {"note": "Over 4 values, with a standard error of about 8.7. In 2, the form is shallow in r²SCAN, and may ionise in a larger cell. In 4, the form lies over another that a wider search found at its site. In 4, the form is of a sort that in HSE06 is almost never as stable as charge +1, except in Ga-rich films with no In.", "r²SCAN": 27.0, "LAK": 27.1, "HSE06": 27.9}], "agreement": {"margin": 12.3, "all methods": {"on_each_member's_sign": {"agree": 4, "disagree": 0}, "on_each_pair's_order": {"agree": 0, "disagree": 0, "too_close_to_tell": 6}}, "LAK against r²SCAN": {"on_each_member's_sign": {"agree": 4, "disagree": 0}, "on_each_pair's_order": {"agree": 0, "disagree": 0, "too_close_to_tell": 6}, "mean_difference": 0.475, "mean_absolute_difference_as_percent_of_the_mean_size": 1.9, "mean_absolute_difference_in_changes_between_members_as_percent_of_their_mean_size": null}, "HSE06 against r²SCAN": {"on_each_member's_sign": {"agree": 4, "disagree": 0}, "on_each_pair's_order": {"agree": 0, "disagree": 0, "too_close_to_tell": 6}, "mean_difference": 0.9, "mean_absolute_difference_as_percent_of_the_mean_size": 3.5, "mean_absolute_difference_in_changes_between_members_as_percent_of_their_mean_size": null}}}, {"quantity": "the mean over a film of the size of ⁶⁷Zn's C_Q at the nearest metal to an H on metal at charge +1, in MHz", "methods_and_checks": ["Plane-wave PAW DFT in VASP 6.6.1, with the potentials In_d, Ga_d_GW, Zn, O and H, at 450 eV, in a periodic amorphous cell of about 72 metal atoms, made self-consistent at the one k-point (¼, ¼, ¼). Each run begins with a rough one in PBEsol, which in a charged cell gives a BRMIX warning, as it starts from neutral atoms. Every run is a single point at a structure that r²SCAN relaxed in our DFT code, in a cell that a learned potential had quenched. A defect's structure is a minimum from a search about one site. It needn't be the lowest there, nor its charge the stable one. The cell has one defect for about 100 O, and a uniform background cancels any charge. Its O are matched to the perfect film's by the least movement, which also names any vacant site, and a distance from the defect is from the nearest of that site and its H. r²SCAN and LAK are meta-GGAs, and HSE06 is a screened hybrid. A quadrupole coupling, as NMR sees it, is C_Q = eQV_zz/h, where V_zz is the largest principal value in size of the electric field gradient at the nucleus, with the atoms at rest and no spin. η is that tensor's asymmetry, from 0 to 1, and near 1 the sign of C_Q means little. Q is 2.85783 for ²H, −25.58 for ¹⁷O, 772 for ¹¹⁵In, 107 for ⁷¹Ga and 122 for ⁶⁷Zn, in mb (Pyykkö, Mol. Phys. 116, 1328, 2018), the last good to 8%. The cores are frozen, so their polarisation is left out. The atoms described are any H, any hydroxyl's O, the nearest metal to any H on metal and, where electrons are trapped, the nearby metal or pair of metals whose spheres gain most s electrons in r²SCAN. Beside an H, those must also match the metals that hold the electrons in our DFT code. If that leaves no O or no metal, the most changed one is added, which is that within 4 Å whose 1s level the defect moves most, up or down. In, Ga and Zn count as bonded to O within 2.65, 2.35 and 2.5 Å, and to H within 2.45, 2.2 and 2.25, and H to O within 1.3. Against PySCF's r²SCAN with all electrons in 11 small molecules, the gradients at In, Ga and Zn were on average 10 to 12% too small with the usual potentials, and 2 to 4% with semicore ones, which free the next s and p shells. With either they were about 4% too small at O, and 3% too large at H. In four cells of amorphous InGaZnO₄, semicore potentials raised In's by 10%, Ga's by 9% and Zn's by 4%. No value here is corrected for that. In five defects' cells with the usual potentials, a cutoff of 600 eV or four k-points moved an element's in r²SCAN by under 1% on average. No larger cell was tried, and no second code has repeated a film. Against seven measured couplings of Zn, Ga and O in crystalline oxides and hydroxides, r²SCAN's median miss was 20%, which misses our bar of 15%, LAK's 20% and HSE06's 18%. r²SCAN's were 20 to 26% too small at three Ga, 43% at the one Zn, and up to 17% too large at three O. With semicore potentials, which we tried afterwards, its median miss was 18%. We found none at In or H, or in a film. Sites with no such form, which can be most of them, give no value. Two sites that lead to one form count once, and a quantity is over those that have it in all its methods. The methods share their atoms, so they can agree on a difference that is only the sample's scatter."], "members": [{"member": "5.84 g/cm³, cooled at 10 K/ps", "note": "Over 17 values, with a standard error of about 2.4. In 4, the form leaves a lasting rearrangement of the film. In 1, the form lies over another that a wider search found at its site. In 1, the form relaxes to another structure in HSE06.", "r²SCAN": 21.5, "LAK": 21.8, "HSE06": 22.2}, {"member": "5.53 g/cm³, cooled at 10 K/ps", "note": "Over 4 values, with a standard error of about 1.8. In 1, the form lies over another that a wider search found at its site. In 1, the form leaves a lasting rearrangement of the film.", "r²SCAN": 21.4, "LAK": 21.8, "HSE06": 22.1}, {"member": "5.24 g/cm³, cooled at 10 K/ps", "note": "Over 7 values, with a standard error of about 2.3. In 3, the form leaves a lasting rearrangement of the film. In 1, the form relaxes to another structure in HSE06.", "r²SCAN": 19.3, "LAK": 19.5, "HSE06": 19.9}, {"note": "Over 4 values, with a standard error of about 2.6.", "r²SCAN": 24.1, "LAK": 24.3, "HSE06": 24.6}], "agreement": {"margin": 3.7, "all methods": {"on_each_member's_sign": {"agree": 4, "disagree": 0}, "on_each_pair's_order": {"agree": 1, "disagree": 0, "too_close_to_tell": 5}}, "LAK against r²SCAN": {"on_each_member's_sign": {"agree": 4, "disagree": 0}, "on_each_pair's_order": {"agree": 1, "disagree": 0, "too_close_to_tell": 5}, "mean_difference": 0.275, "mean_absolute_difference_as_percent_of_the_mean_size": 1.3, "mean_absolute_difference_in_changes_between_members_as_percent_of_their_mean_size": null}, "HSE06 against r²SCAN": {"on_each_member's_sign": {"agree": 4, "disagree": 0}, "on_each_pair's_order": {"agree": 1, "disagree": 0, "too_close_to_tell": 5}, "mean_difference": 0.625, "mean_absolute_difference_as_percent_of_the_mean_size": 2.9, "mean_absolute_difference_in_changes_between_members_as_percent_of_their_mean_size": null}}}, {"quantity": "the mean over a film of the size of ⁶⁷Zn's C_Q at the nearest metal to an H on metal at charge −1 (with two electrons trapped on metals), in MHz", "methods_and_checks": ["Plane-wave PAW DFT in VASP 6.6.1, with the potentials In_d, Ga_d_GW, Zn, O and H, at 450 eV, in a periodic amorphous cell of about 72 metal atoms, made self-consistent at the one k-point (¼, ¼, ¼). Each run begins with a rough one in PBEsol, which in a charged cell gives a BRMIX warning, as it starts from neutral atoms. Every run is a single point at a structure that r²SCAN relaxed in our DFT code, in a cell that a learned potential had quenched. A defect's structure is a minimum from a search about one site. It needn't be the lowest there, nor its charge the stable one. The cell has one defect for about 100 O, and a uniform background cancels any charge. Its O are matched to the perfect film's by the least movement, which also names any vacant site, and a distance from the defect is from the nearest of that site and its H. r²SCAN and LAK are meta-GGAs, and HSE06 is a screened hybrid. A quadrupole coupling, as NMR sees it, is C_Q = eQV_zz/h, where V_zz is the largest principal value in size of the electric field gradient at the nucleus, with the atoms at rest and no spin. η is that tensor's asymmetry, from 0 to 1, and near 1 the sign of C_Q means little. Q is 2.85783 for ²H, −25.58 for ¹⁷O, 772 for ¹¹⁵In, 107 for ⁷¹Ga and 122 for ⁶⁷Zn, in mb (Pyykkö, Mol. Phys. 116, 1328, 2018), the last good to 8%. The cores are frozen, so their polarisation is left out. The atoms described are any H, any hydroxyl's O, the nearest metal to any H on metal and, where electrons are trapped, the nearby metal or pair of metals whose spheres gain most s electrons in r²SCAN. Beside an H, those must also match the metals that hold the electrons in our DFT code. If that leaves no O or no metal, the most changed one is added, which is that within 4 Å whose 1s level the defect moves most, up or down. In, Ga and Zn count as bonded to O within 2.65, 2.35 and 2.5 Å, and to H within 2.45, 2.2 and 2.25, and H to O within 1.3. Against PySCF's r²SCAN with all electrons in 11 small molecules, the gradients at In, Ga and Zn were on average 10 to 12% too small with the usual potentials, and 2 to 4% with semicore ones, which free the next s and p shells. With either they were about 4% too small at O, and 3% too large at H. In four cells of amorphous InGaZnO₄, semicore potentials raised In's by 10%, Ga's by 9% and Zn's by 4%. No value here is corrected for that. In five defects' cells with the usual potentials, a cutoff of 600 eV or four k-points moved an element's in r²SCAN by under 1% on average. No larger cell was tried, and no second code has repeated a film. Against seven measured couplings of Zn, Ga and O in crystalline oxides and hydroxides, r²SCAN's median miss was 20%, which misses our bar of 15%, LAK's 20% and HSE06's 18%. r²SCAN's were 20 to 26% too small at three Ga, 43% at the one Zn, and up to 17% too large at three O. With semicore potentials, which we tried afterwards, its median miss was 18%. We found none at In or H, or in a film. Sites with no such form, which can be most of them, give no value. Two sites that lead to one form count once, and a quantity is over those that have it in all its methods. The methods share their atoms, so they can agree on a difference that is only the sample's scatter."], "members": [{"member": "5.84 g/cm³, cooled at 10 K/ps", "note": "Over 24 values, with a standard error of about 1.3. In 10, the form is shallow in r²SCAN, and may ionise in a larger cell. In 24, the form is of a sort that in HSE06 is almost never as stable as charge +1, except in Ga-rich films with no In. In 14, the form lies over another that a wider search found at its site. In 4, the form leaves a lasting rearrangement of the film.", "r²SCAN": 19.4, "LAK": 19.7, "HSE06": 20.0}, {"member": "5.53 g/cm³, cooled at 10 K/ps", "note": "Over 8 values, with a standard error of about 3.9. In 3, the form leaves a lasting rearrangement of the film. In 8, the form is of a sort that in HSE06 is almost never as stable as charge +1, except in Ga-rich films with no In. In 5, the form is shallow in r²SCAN, and may ionise in a larger cell. In 1, the form lies over another that a wider search found at its site.", "r²SCAN": 25.9, "LAK": 26.2, "HSE06": 26.7}, {"member": "5.24 g/cm³, cooled at 10 K/ps", "note": "Over 12 values, with a standard error of about 3.3. In 5, the form lies over another that a wider search found at its site. In 12, the form is of a sort that in HSE06 is almost never as stable as charge +1, except in Ga-rich films with no In. In 4, the form is shallow in r²SCAN, and may ionise in a larger cell.", "r²SCAN": 25.7, "LAK": 26.0, "HSE06": 26.3}, {"note": "Over 5 values, with a standard error of about 6.0. In 5, the form is of a sort that in HSE06 is almost never as stable as charge +1, except in Ga-rich films with no In. In 2, the form is shallow in r²SCAN, and may ionise in a larger cell.", "r²SCAN": 31.5, "LAK": 31.7, "HSE06": 31.9}], "agreement": {"margin": 8.4, "all methods": {"on_each_member's_sign": {"agree": 4, "disagree": 0}, "on_each_pair's_order": {"agree": 1, "disagree": 0, "too_close_to_tell": 5}}, "LAK against r²SCAN": {"on_each_member's_sign": {"agree": 4, "disagree": 0}, "on_each_pair's_order": {"agree": 1, "disagree": 0, "too_close_to_tell": 5}, "mean_difference": 0.275, "mean_absolute_difference_as_percent_of_the_mean_size": 1.1, "mean_absolute_difference_in_changes_between_members_as_percent_of_their_mean_size": null}, "HSE06 against r²SCAN": {"on_each_member's_sign": {"agree": 4, "disagree": 0}, "on_each_pair's_order": {"agree": 1, "disagree": 0, "too_close_to_tell": 5}, "mean_difference": 0.6, "mean_absolute_difference_as_percent_of_the_mean_size": 2.3, "mean_absolute_difference_in_changes_between_members_as_percent_of_their_mean_size": null}}}, {"quantity": "the mean over a film of the size of ⁷¹Ga's C_Q at a metal with a share of the trapped electrons at charge −1 (with two electrons trapped on metals), in MHz", "methods_and_checks": ["Plane-wave PAW DFT in VASP 6.6.1, with the potentials In_d, Ga_d_GW, Zn, O and H, at 450 eV, in a periodic amorphous cell of about 72 metal atoms, made self-consistent at the one k-point (¼, ¼, ¼). Each run begins with a rough one in PBEsol, which in a charged cell gives a BRMIX warning, as it starts from neutral atoms. Every run is a single point at a structure that r²SCAN relaxed in our DFT code, in a cell that a learned potential had quenched. A defect's structure is a minimum from a search about one site. It needn't be the lowest there, nor its charge the stable one. The cell has one defect for about 100 O, and a uniform background cancels any charge. Its O are matched to the perfect film's by the least movement, which also names any vacant site, and a distance from the defect is from the nearest of that site and its H. r²SCAN and LAK are meta-GGAs, and HSE06 is a screened hybrid. A quadrupole coupling, as NMR sees it, is C_Q = eQV_zz/h, where V_zz is the largest principal value in size of the electric field gradient at the nucleus, with the atoms at rest and no spin. η is that tensor's asymmetry, from 0 to 1, and near 1 the sign of C_Q means little. Q is 2.85783 for ²H, −25.58 for ¹⁷O, 772 for ¹¹⁵In, 107 for ⁷¹Ga and 122 for ⁶⁷Zn, in mb (Pyykkö, Mol. Phys. 116, 1328, 2018), the last good to 8%. The cores are frozen, so their polarisation is left out. The atoms described are any H, any hydroxyl's O, the nearest metal to any H on metal and, where electrons are trapped, the nearby metal or pair of metals whose spheres gain most s electrons in r²SCAN. Beside an H, those must also match the metals that hold the electrons in our DFT code. If that leaves no O or no metal, the most changed one is added, which is that within 4 Å whose 1s level the defect moves most, up or down. In, Ga and Zn count as bonded to O within 2.65, 2.35 and 2.5 Å, and to H within 2.45, 2.2 and 2.25, and H to O within 1.3. Against PySCF's r²SCAN with all electrons in 11 small molecules, the gradients at In, Ga and Zn were on average 10 to 12% too small with the usual potentials, and 2 to 4% with semicore ones, which free the next s and p shells. With either they were about 4% too small at O, and 3% too large at H. In four cells of amorphous InGaZnO₄, semicore potentials raised In's by 10%, Ga's by 9% and Zn's by 4%. No value here is corrected for that. In five defects' cells with the usual potentials, a cutoff of 600 eV or four k-points moved an element's in r²SCAN by under 1% on average. No larger cell was tried, and no second code has repeated a film. Against seven measured couplings of Zn, Ga and O in crystalline oxides and hydroxides, r²SCAN's median miss was 20%, which misses our bar of 15%, LAK's 20% and HSE06's 18%. r²SCAN's were 20 to 26% too small at three Ga, 43% at the one Zn, and up to 17% too large at three O. With semicore potentials, which we tried afterwards, its median miss was 18%. We found none at In or H, or in a film. Sites with no such form, which can be most of them, give no value. Two sites that lead to one form count once, and a quantity is over those that have it in all its methods. The methods share their atoms, so they can agree on a difference that is only the sample's scatter."], "members": [{"member": "5.84 g/cm³, cooled at 10 K/ps", "note": "Over 36 values, with a standard error of about 1.2. In 6, the form leaves a lasting rearrangement of the film. In 28, the form lies over another that a wider search found at its site. In 36, the form is of a sort that in HSE06 is almost never as stable as charge +1, except in Ga-rich films with no In. In 15, the form is shallow in r²SCAN, and may ionise in a larger cell. In 1, the form relaxes to another structure in HSE06.", "r²SCAN": 21.0, "LAK": 22.0, "HSE06": 22.0}, {"member": "5.53 g/cm³, cooled at 10 K/ps", "note": "Over 5 values, with a standard error of about 2.2. In 2, the form is shallow in r²SCAN, and may ionise in a larger cell. In 2, the form lies over another that a wider search found at its site. In 5, the form is of a sort that in HSE06 is almost never as stable as charge +1, except in Ga-rich films with no In. In 2, the form leaves a lasting rearrangement of the film.", "r²SCAN": 23.0, "LAK": 24.1, "HSE06": 24.5}, {"member": "5.24 g/cm³, cooled at 10 K/ps", "note": "Over 11 values, with a standard error of about 2.6. In 5, the form lies over another that a wider search found at its site. In 11, the form is of a sort that in HSE06 is almost never as stable as charge +1, except in Ga-rich films with no In. In 3, the form is shallow in r²SCAN, and may ionise in a larger cell.", "r²SCAN": 20.7, "LAK": 21.6, "HSE06": 21.7}, {"note": "Over 5 values, with a standard error of about 7.8. In 2, the form is shallow in r²SCAN, and may ionise in a larger cell. In 2, the form lies over another that a wider search found at its site. In 5, the form is of a sort that in HSE06 is almost never as stable as charge +1, except in Ga-rich films with no In. In 1, the form relaxes to another structure in HSE06.", "r²SCAN": 24.2, "LAK": 24.5, "HSE06": 24.9}], "agreement": {"margin": 11.1, "all methods": {"on_each_member's_sign": {"agree": 4, "disagree": 0}, "on_each_pair's_order": {"agree": 0, "disagree": 0, "too_close_to_tell": 6}}, "LAK against r²SCAN": {"on_each_member's_sign": {"agree": 4, "disagree": 0}, "on_each_pair's_order": {"agree": 0, "disagree": 0, "too_close_to_tell": 6}, "mean_difference": 0.825, "mean_absolute_difference_as_percent_of_the_mean_size": 3.7, "mean_absolute_difference_in_changes_between_members_as_percent_of_their_mean_size": null}, "HSE06 against r²SCAN": {"on_each_member's_sign": {"agree": 4, "disagree": 0}, "on_each_pair's_order": {"agree": 0, "disagree": 0, "too_close_to_tell": 6}, "mean_difference": 1.05, "mean_absolute_difference_as_percent_of_the_mean_size": 4.7, "mean_absolute_difference_in_changes_between_members_as_percent_of_their_mean_size": null}}}, {"quantity": "the mean over a film of the size of ⁷¹Ga's C_Q at the nearest metal to an H on metal at charge +1, in MHz", "methods_and_checks": ["Plane-wave PAW DFT in VASP 6.6.1, with the potentials In_d, Ga_d_GW, Zn, O and H, at 450 eV, in a periodic amorphous cell of about 72 metal atoms, made self-consistent at the one k-point (¼, ¼, ¼). Each run begins with a rough one in PBEsol, which in a charged cell gives a BRMIX warning, as it starts from neutral atoms. Every run is a single point at a structure that r²SCAN relaxed in our DFT code, in a cell that a learned potential had quenched. A defect's structure is a minimum from a search about one site. It needn't be the lowest there, nor its charge the stable one. The cell has one defect for about 100 O, and a uniform background cancels any charge. Its O are matched to the perfect film's by the least movement, which also names any vacant site, and a distance from the defect is from the nearest of that site and its H. r²SCAN and LAK are meta-GGAs, and HSE06 is a screened hybrid. A quadrupole coupling, as NMR sees it, is C_Q = eQV_zz/h, where V_zz is the largest principal value in size of the electric field gradient at the nucleus, with the atoms at rest and no spin. η is that tensor's asymmetry, from 0 to 1, and near 1 the sign of C_Q means little. Q is 2.85783 for ²H, −25.58 for ¹⁷O, 772 for ¹¹⁵In, 107 for ⁷¹Ga and 122 for ⁶⁷Zn, in mb (Pyykkö, Mol. Phys. 116, 1328, 2018), the last good to 8%. The cores are frozen, so their polarisation is left out. The atoms described are any H, any hydroxyl's O, the nearest metal to any H on metal and, where electrons are trapped, the nearby metal or pair of metals whose spheres gain most s electrons in r²SCAN. Beside an H, those must also match the metals that hold the electrons in our DFT code. If that leaves no O or no metal, the most changed one is added, which is that within 4 Å whose 1s level the defect moves most, up or down. In, Ga and Zn count as bonded to O within 2.65, 2.35 and 2.5 Å, and to H within 2.45, 2.2 and 2.25, and H to O within 1.3. Against PySCF's r²SCAN with all electrons in 11 small molecules, the gradients at In, Ga and Zn were on average 10 to 12% too small with the usual potentials, and 2 to 4% with semicore ones, which free the next s and p shells. With either they were about 4% too small at O, and 3% too large at H. In four cells of amorphous InGaZnO₄, semicore potentials raised In's by 10%, Ga's by 9% and Zn's by 4%. No value here is corrected for that. In five defects' cells with the usual potentials, a cutoff of 600 eV or four k-points moved an element's in r²SCAN by under 1% on average. No larger cell was tried, and no second code has repeated a film. Against seven measured couplings of Zn, Ga and O in crystalline oxides and hydroxides, r²SCAN's median miss was 20%, which misses our bar of 15%, LAK's 20% and HSE06's 18%. r²SCAN's were 20 to 26% too small at three Ga, 43% at the one Zn, and up to 17% too large at three O. With semicore potentials, which we tried afterwards, its median miss was 18%. We found none at In or H, or in a film. Sites with no such form, which can be most of them, give no value. Two sites that lead to one form count once, and a quantity is over those that have it in all its methods. The methods share their atoms, so they can agree on a difference that is only the sample's scatter."], "members": [{"member": "5.84 g/cm³, cooled at 10 K/ps", "note": "Over 22 values, with a standard error of about 1.0. In 4, the form leaves a lasting rearrangement of the film. In 3, the form lies over another that a wider search found at its site.", "r²SCAN": 14.4, "LAK": 14.4, "HSE06": 14.9}, {"member": "5.53 g/cm³, cooled at 10 K/ps", "note": "Over 14 values, with a standard error of about 1.8. In 4, the form leaves a lasting rearrangement of the film.", "r²SCAN": 17.5, "LAK": 17.5, "HSE06": 18.2}, {"member": "5.24 g/cm³, cooled at 10 K/ps", "note": "Over 13 values, with a standard error of about 1.4. In 2, the form relaxes to another structure in HSE06. In 1, the form lies over another that a wider search found at its site. In 2, the form leaves a lasting rearrangement of the film.", "r²SCAN": 15.5, "LAK": 15.4, "HSE06": 16.1}, {"note": "Over 13 values, with a standard error of about 1.1. In 2, the form leaves a lasting rearrangement of the film. In 2, the form lies over another that a wider search found at its site.", "r²SCAN": 16.6, "LAK": 16.6, "HSE06": 17.2}], "agreement": {"margin": 2.5, "all methods": {"on_each_member's_sign": {"agree": 4, "disagree": 0}, "on_each_pair's_order": {"agree": 1, "disagree": 0, "too_close_to_tell": 5}}, "LAK against r²SCAN": {"on_each_member's_sign": {"agree": 4, "disagree": 0}, "on_each_pair's_order": {"agree": 1, "disagree": 0, "too_close_to_tell": 5}, "mean_difference": -0.025, "mean_absolute_difference_as_percent_of_the_mean_size": 0.2, "mean_absolute_difference_in_changes_between_members_as_percent_of_their_mean_size": null}, "HSE06 against r²SCAN": {"on_each_member's_sign": {"agree": 4, "disagree": 0}, "on_each_pair's_order": {"agree": 1, "disagree": 0, "too_close_to_tell": 5}, "mean_difference": 0.6, "mean_absolute_difference_as_percent_of_the_mean_size": 3.7, "mean_absolute_difference_in_changes_between_members_as_percent_of_their_mean_size": null}}}, {"quantity": "the mean over a film of the size of ⁷¹Ga's C_Q at the nearest metal to an H on metal at charge −1 (with two electrons trapped on metals), in MHz", "methods_and_checks": ["Plane-wave PAW DFT in VASP 6.6.1, with the potentials In_d, Ga_d_GW, Zn, O and H, at 450 eV, in a periodic amorphous cell of about 72 metal atoms, made self-consistent at the one k-point (¼, ¼, ¼). Each run begins with a rough one in PBEsol, which in a charged cell gives a BRMIX warning, as it starts from neutral atoms. Every run is a single point at a structure that r²SCAN relaxed in our DFT code, in a cell that a learned potential had quenched. A defect's structure is a minimum from a search about one site. It needn't be the lowest there, nor its charge the stable one. The cell has one defect for about 100 O, and a uniform background cancels any charge. Its O are matched to the perfect film's by the least movement, which also names any vacant site, and a distance from the defect is from the nearest of that site and its H. r²SCAN and LAK are meta-GGAs, and HSE06 is a screened hybrid. A quadrupole coupling, as NMR sees it, is C_Q = eQV_zz/h, where V_zz is the largest principal value in size of the electric field gradient at the nucleus, with the atoms at rest and no spin. η is that tensor's asymmetry, from 0 to 1, and near 1 the sign of C_Q means little. Q is 2.85783 for ²H, −25.58 for ¹⁷O, 772 for ¹¹⁵In, 107 for ⁷¹Ga and 122 for ⁶⁷Zn, in mb (Pyykkö, Mol. Phys. 116, 1328, 2018), the last good to 8%. The cores are frozen, so their polarisation is left out. The atoms described are any H, any hydroxyl's O, the nearest metal to any H on metal and, where electrons are trapped, the nearby metal or pair of metals whose spheres gain most s electrons in r²SCAN. Beside an H, those must also match the metals that hold the electrons in our DFT code. If that leaves no O or no metal, the most changed one is added, which is that within 4 Å whose 1s level the defect moves most, up or down. In, Ga and Zn count as bonded to O within 2.65, 2.35 and 2.5 Å, and to H within 2.45, 2.2 and 2.25, and H to O within 1.3. Against PySCF's r²SCAN with all electrons in 11 small molecules, the gradients at In, Ga and Zn were on average 10 to 12% too small with the usual potentials, and 2 to 4% with semicore ones, which free the next s and p shells. With either they were about 4% too small at O, and 3% too large at H. In four cells of amorphous InGaZnO₄, semicore potentials raised In's by 10%, Ga's by 9% and Zn's by 4%. No value here is corrected for that. In five defects' cells with the usual potentials, a cutoff of 600 eV or four k-points moved an element's in r²SCAN by under 1% on average. No larger cell was tried, and no second code has repeated a film. Against seven measured couplings of Zn, Ga and O in crystalline oxides and hydroxides, r²SCAN's median miss was 20%, which misses our bar of 15%, LAK's 20% and HSE06's 18%. r²SCAN's were 20 to 26% too small at three Ga, 43% at the one Zn, and up to 17% too large at three O. With semicore potentials, which we tried afterwards, its median miss was 18%. We found none at In or H, or in a film. Sites with no such form, which can be most of them, give no value. Two sites that lead to one form count once, and a quantity is over those that have it in all its methods. The methods share their atoms, so they can agree on a difference that is only the sample's scatter."], "members": [{"member": "5.84 g/cm³, cooled at 10 K/ps", "note": "Over 24 values, with a standard error of about 1.6. In 7, the form leaves a lasting rearrangement of the film. In 16, the form lies over another that a wider search found at its site. In 24, the form is of a sort that in HSE06 is almost never as stable as charge +1, except in Ga-rich films with no In. In 16, the form is shallow in r²SCAN, and may ionise in a larger cell. In 1, the form relaxes to another structure in HSE06.", "r²SCAN": 20.4, "LAK": 20.5, "HSE06": 20.9}, {"member": "5.53 g/cm³, cooled at 10 K/ps", "note": "Over 15 values, with a standard error of about 1.8. In 5, the form lies over another that a wider search found at its site. In 15, the form is of a sort that in HSE06 is almost never as stable as charge +1, except in Ga-rich films with no In. In 6, the form leaves a lasting rearrangement of the film. In 4, the form is shallow in r²SCAN, and may ionise in a larger cell. In 1, the form relaxes to another structure in HSE06.", "r²SCAN": 20.9, "LAK": 20.8, "HSE06": 21.6}, {"member": "5.24 g/cm³, cooled at 10 K/ps", "note": "Over 16 values, with a standard error of about 1.8. In 7, the form is shallow in r²SCAN, and may ionise in a larger cell. In 16, the form is of a sort that in HSE06 is almost never as stable as charge +1, except in Ga-rich films with no In. In 7, the form lies over another that a wider search found at its site. In 3, the form leaves a lasting rearrangement of the film.", "r²SCAN": 16.9, "LAK": 16.8, "HSE06": 17.4}, {"note": "Over 17 values, with a standard error of about 1.7. In 10, the form is shallow in r²SCAN, and may ionise in a larger cell. In 6, the form lies over another that a wider search found at its site. In 17, the form is of a sort that in HSE06 is almost never as stable as charge +1, except in Ga-rich films with no In. In 2, the form leaves a lasting rearrangement of the film.", "r²SCAN": 16.9, "LAK": 16.8, "HSE06": 17.4}], "agreement": {"margin": 2.6, "all methods": {"on_each_member's_sign": {"agree": 4, "disagree": 0}, "on_each_pair's_order": {"agree": 4, "disagree": 0, "too_close_to_tell": 2}}, "LAK against r²SCAN": {"on_each_member's_sign": {"agree": 4, "disagree": 0}, "on_each_pair's_order": {"agree": 4, "disagree": 0, "too_close_to_tell": 2}, "mean_difference": -0.05, "mean_absolute_difference_as_percent_of_the_mean_size": 0.5, "mean_absolute_difference_in_changes_between_members_as_percent_of_their_mean_size": null}, "HSE06 against r²SCAN": {"on_each_member's_sign": {"agree": 4, "disagree": 0}, "on_each_pair's_order": {"agree": 4, "disagree": 0, "too_close_to_tell": 2}, "mean_difference": 0.55, "mean_absolute_difference_as_percent_of_the_mean_size": 2.9, "mean_absolute_difference_in_changes_between_members_as_percent_of_their_mean_size": null}}}]}